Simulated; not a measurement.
{"formula": "CaO", "space_group": "P6_3/mmc", "property": "refractive index and optical absorption", "method": {"name": "r²SCAN by independent particles, moved to HSE06's gap, without excitons, local fields, phonons or spin–orbit coupling", "program": "dft", "known_error": "In our tests on 54 crystals with direct gaps over 1.2 eV, it missed the refractive index measured below the gap by 3% on average, while Abbe numbers were about a quarter too high, and absorption near the edge was often only half the measured."}, "notes": ["The onsets rest on HSE06's gap, which is too narrow in such oxides, and leave out excitons, which lower a real edge and so take back some of that error: little of it in MgO, and more than all of it in cubic Li₂O.", "The remaining notes are on the crystal's structure and ground state.", "The gap in r²SCAN is typically 20 to 30% too narrow, by our tests."], "structure": {"cell": {"a": 3.981, "c": 4.77}, "sites": [["Ca", "2c", "1/3", "2/3", 0.25], ["O", "2d", "1/3", "2/3", 0.75]], "relaxed_in": "r²SCAN", "starting_structure": "a calculated one from the Alexandria database"}, "values": {"refractive_index_at_long_wavelengths": 1.75, "electronic_permittivity": 3.05, "refractive_index_at_589_nm": 1.78, "refractive_index_at_589_nm_by_polarisation": {"across c": 1.78, "along c": 1.76}, "birefringence_at_long_wavelengths": 0.018, "birefringence_at_589_nm": 0.02, "abbe_number": 36, "onset_of_direct_absorption_at_1_per_μm_eV": 4.82, "onset_above_band_gap_eV": 0.24, "onset_of_direct_absorption_at_10_per_μm_eV": 5.9, "direct_absorption_at_589_nm_per_μm": 0, "efficiency_of_an_ideal_solar_cell_0.5_μm_thick_by_direct_absorption_percent": 0.0}, "measured": ["Measured on CaO (rock-salt, Fm-3m): electronic permittivity 3.3.", "Measured on CaO (Fm-3m): electronic permittivity 3.27.", "Measured on CaO (Fm-3m): electronic permittivity 3.4 (square of refractive index).", "Measured on CaO (lime, Fm-3m): refractive index 1.838 (at 589 nm).", "Measured on CaO (cubic, Fm-3m): refractive index 1.83 (at 589 nm, light microscopy).", "Measured on CaO (NaCl type, Fm-3m): refractive index 1.84 (average over various wavelengths).", "Measured on CaO (phase not stated): refractive index 1.837 (at 589 nm, made by fusion).", "Measured on CaO (Fm-3m): refractive index 1.837 (single crystal, at 589 nm, 298 K).", "Measured on CaO (Fm-3m): refractive index 1.838 (free lime in clinker).", "Measured on CaO (cubic, Fm-3m): refractive index 1.837 (293 K)."], "ground_state": {"method": "r²SCAN", "program": "dft", "energy_above_hull_meV_per_atom": 101, "magnetic_order": "none"}, "notes_on_the_results": {"notes": ["Every transition is moved up by 0.95 eV, which makes the least direct gap 4.58 eV, as in HSE06. That is also its band gap.", "The transition across r²SCAN's least direct gap, at Γ, is allowed: its Kane energy 2|p|²/m is 1.01 eV, as a mean over polarisations (0.00 across c and 3.0 along c).", "Some polarisation reaches 1 per μm at 4.61 eV, and at 5.72 eV all of them do, a spread of 1.12 eV. By axis, it is first reached at 5.72 eV across c and 4.61 eV along c.", "Up to 12 eV, the mean ε₂, smoothed by 0.1 eV, has peaks of 4.2 at 7.2 eV and 6.2 at 11.3 eV.", "The remaining notes are on the crystal's structure and ground state.", "The crystal lies 101 meV per atom above another structure of this formula, a measured one (COD 9006712) in space group Fm-3m."]}, "run_times": {"this_property": ["HSE06 single point with band energies (4 atoms, 100 k-points, bands at 3 k-points): 6 s on 16 vCPUs (AMD EPYC).", "r²SCAN single point with independent-particle optics (4 atoms, 294 k-points, 41 bands, k·p interpolation between the k-points): 17 s on 4 vCPUs (AMD EPYC).", "r²SCAN single point with independent-particle optics (4 atoms, 294 k-points, 1 k-point for the optics, 19 empty bands): 4 s on 4 vCPUs (AMD EPYC).", "Together these used 3.0 vCPU-minutes."]}}